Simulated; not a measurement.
{"formula": "Ru2Ge3", "space_group": "P-4c2", "property": "an insulator's quasiparticle gap, as photoemission measures it", "method": {"name": "G₀W₀, starting from the crystal as relaxed in r²SCAN", "program": "dft", "settings": {"start": "HSE06"}, "as_run": ["G₀W₀ from HSE06, by the DFT code, on the structure that r²SCAN relaxed in the DFT code, with the screening's full dependence on frequency and without spin–orbit coupling or phonons."], "by_quantity": ["band gap, least direct gap: G₀W₀ from HSE06"], "in_general": "One step of many-body perturbation theory corrects a starting functional's band edges for screened exchange and correlation. Excitons, phonons and spin–orbit coupling, which usually lower absorption edges, are left out. Started from r²SCAN it averaged 0.1 eV above 24 simple solids' measured gaps, and started from HSE06 0.3, scattering by 0.2. Those tests extrapolated the basis, where this calculation takes the DFT code's correction for it, and their errors needn't hold where compact d or f levels form a band edge. The DFT code calculates the quasiparticle levels. Our own scripts extrapolate them in k-points, apply the DFT code's correction for the incomplete basis, interpolate the corrections onto the crystal's denser bands, and for heavy atoms may estimate spin–orbit coupling from its effect in r²SCAN."}, "notes": ["G₀W₀ from HSE06, by the DFT code, on the structure that r²SCAN relaxed in the DFT code, with the screening's full dependence on frequency and without spin–orbit coupling or phonons."], "caution": "Some of these results are doubtful; see the notes after them.", "values": {"band_gap_by_G₀W₀_from_HSE06_in_eV": 0.72, "least_direct_gap_by_G₀W₀_from_HSE06_in_eV": 0.72, "excess_of_the_least_direct_gap_over_the_band_gap_by_G₀W₀_from_HSE06_in_eV": 0}, "structure": {"cell": {"a": 5.736, "c": 9.278}, "sites": [["Ru", "2a", 0, 0, 0.25], ["Ru", "2d", 0.5, 0.5, 0], ["Ru", "4i", 0, 0.5, 0.1233], ["Ge", "4e", 0.3265, 0.3265, 0.25], ["Ge", "8j", 0.1517, 0.2823, 0.9143]], "relaxed_in": "r²SCAN", "starting_structure": "a calculated one from the Materials Project"}, "notes_on_the_results": {"notes": ["Band gap by G₀W₀: 0.72 eV, direct, at Γ. Other k-points, in another valley or along a flat band, lie so near an edge in energy that whether the gap is direct is too close to tell. Taken at face value, the conduction band is 0.03 eV higher at Z than at Γ.", "In HSE06, G₀W₀'s two edge states lie 0.78 eV apart. With bare exact exchange in place of HSE06's exchange and correlation they would lie 4.7 eV apart, so screening takes back 4.0 eV. The quasiparticles' weights Z are 0.81 at the top and 0.76 at the bottom.", "Convergence: 32 k-points, with the screening and the empty bands cut off at 100 eV, give an unconverged 1.16 eV between the final edge states. Extrapolating the mesh, from 18 and 32 points, changes that by −0.01 eV. The DFT code's own correction for the incomplete basis, taken from two further runs on that finer mesh, one without it and one with it and with the program's own choice of bands and screening cutoff, changes those states' separation by −0.43 eV. The numerical error is about ±0.25 eV, mostly from the basis. That error's share from the basis isn't measured for this crystal, but is taken as 40% of the correction, and at least 0.25 eV.", "The compact d levels of Ru converge very slowly with the basis in GW, so where they form a band edge, the gap rests on the DFT code's correction for that basis, and may be off by a few tenths of an eV. But its accuracy isn't established for Ru, where the error may be larger. Spin–orbit coupling changes r²SCAN's gap by under 0.02 eV."], "on_the_method": {"caveats": ["The compact d levels of Ru converge very slowly with the basis in GW, so where they form a band edge, the gap rests on the DFT code's correction for that basis, and may be off by a few tenths of an eV. But its accuracy isn't established for Ru, where the error may be larger.", "The numerical error is about ±0.25 eV, mostly from the basis. That error's share from the basis isn't measured for this crystal, but is taken as 40% of the correction, and at least 0.25 eV."], "uncertainty_of_the_calculation": {"band gap": "0.25 eV"}}}, "run_times": {"this_calculation": ["G₀W₀@HSE06 quasiparticle energies with their ground state (20 atoms, 18 k-points, 841 bands, 100 eV screening cutoff): 1.8 min on 16 vCPUs (Intel Xeon).", "G₀W₀@HSE06 quasiparticle energies with their ground state (20 atoms, 32 k-points, 841 bands, 100 eV screening cutoff): 2.4 min on 60 vCPUs (AMD EPYC).", "G₀W₀@HSE06 quasiparticle energies without the basis correction, with their ground state (20 atoms, 32 k-points, 841 bands, 100 eV screening cutoff): 4.7 min on 16 vCPUs (Intel Xeon).", "G₀W₀@HSE06 quasiparticle energies with the basis correction, with their ground state (20 atoms, 32 k-points, 593 bands, 100 eV screening cutoff): 86 s on 16 vCPUs (Intel Xeon).", "r²SCAN single point with band energies, 2 runs (20 atoms, 72 k-points): 16 s (bands at 1 k-point) and 21 s (bands at 7 k-points) on 4 vCPUs (AMD EPYC).", "r²SCAN+SOC single point with band energies (20 atoms, 75 k-points, with a search for the band edges over many further k-points): 37 s on 16 vCPUs (AMD EPYC).", "Together these used 4.7 vCPU-hours."]}}